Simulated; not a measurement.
{"formula": "ZrFeGe2", "space_group": "Pbam", "property": "electric field gradients and quadrupole couplings", "method": {"name": "r²SCAN", "program": "dft", "known_error": "In our tests on 74 crystals, none a known magnet or with a U, 83 quadrupole couplings lay typically 10% from the measured ones, but small ones can be far off, and in four salts with nearly degenerate d orbitals Fe's Mössbauer splittings were mostly 1.6 to 3 times too large."}, "notes": ["The gradients are for atoms at rest. Vzz is the tensor's principal value of largest size. A coupling is the size of eQVzz/h, for the isotope's tabulated quadrupole moment Q (Stone, IAEA, INDC(NDS)-0833, 2021). A site's number counts its element's sites in the structure's order.", "The gradients are those of the magnetic state, whose order, uneven filling of the orbitals or slight distortion can give a site a gradient or an asymmetry that the structure's symmetry forbids. Where it makes a site's atoms differ, the largest is given. An NQR line leaves out the hyperfine field of that order, which would split it.", "The remaining notes are on the crystal's structure and ground state.", "r²SCAN puts the magnetic metals Cr, Fe and Co too low in energy beside many of their compounds, so one that has been made can seem unstable, most of all where that element is among its competing phases.", "r²SCAN can give a metal moments that are too large, or that the real one lacks, and can choose the wrong order."], "caution": "Some of these results are doubtful; see the notes after them.", "structure": {"cell": {"a": 9.366, "b": 10.171, "c": 8.003}, "sites": [["Zr", "4g", 0.1692, 0.1823, 0], ["Zr", "8i", 0.1723, 0.4527, 0.2479], ["Fe", "4e", 0, 0, 0.2462], ["Fe", "8i", 0.0808, 0.7551, 0.2478], ["Ge", "4g", 0.0391, 0.6185, 0], ["Ge", "4g", 0.1302, 0.9007, 0], ["Ge", "4h", 0.0397, 0.6214, 0.5], ["Ge", "4h", 0.1232, 0.9031, 0.5], ["Ge", "8i", 0.1709, 0.1825, 0.3443]], "relaxed_in": "r²SCAN", "starting_structure": "a calculated one from the Materials Project"}, "values": {"sites": {"Zr1": {"Vzz_1e21_V_per_m2": 2.17, "asymmetry": 0.43, "isotope": "91Zr", "quadrupole_coupling_size_MHz": 9.24, "highest_NQR_line_MHz": 2.68}, "Zr2": {"Vzz_1e21_V_per_m2": 4.02, "asymmetry": 0.22, "isotope": "91Zr", "quadrupole_coupling_size_MHz": 17.1, "highest_NQR_line_MHz": 5.08}, "Fe1": {"Vzz_1e21_V_per_m2": -0.77, "asymmetry": 0.68}, "Fe2": {"Vzz_1e21_V_per_m2": -1.11, "asymmetry": 0.97}, "Ge1": {"Vzz_1e21_V_per_m2": 9.83, "asymmetry": 0.16, "Vzz_axis": "towards a neighbouring Ge", "isotope": "73Ge", "quadrupole_coupling_size_MHz": 46.6, "highest_NQR_line_MHz": 7.74}, "Ge2": {"Vzz_1e21_V_per_m2": -5.54, "asymmetry": 0.64, "Vzz_axis": "along c", "isotope": "73Ge", "quadrupole_coupling_size_MHz": 26.2, "highest_NQR_line_MHz": 4.22}, "Ge3": {"Vzz_1e21_V_per_m2": -12.1, "asymmetry": 0.14, "Vzz_axis": "along c", "isotope": "73Ge", "quadrupole_coupling_size_MHz": 57.6, "highest_NQR_line_MHz": 9.58}, "Ge4": {"Vzz_1e21_V_per_m2": -12.4, "asymmetry": 0.84, "Vzz_axis": "along c", "isotope": "73Ge", "quadrupole_coupling_size_MHz": 58.9, "highest_NQR_line_MHz": 9.23}, "Ge5": {"Vzz_1e21_V_per_m2": 4.45, "asymmetry": 0.8, "Vzz_axis": "at 86° to its shortest bond (to Ge)", "isotope": "73Ge", "quadrupole_coupling_size_MHz": 21.1, "highest_NQR_line_MHz": 3.33}}}, "ground_state": {"method": "r²SCAN", "program": "dft", "energy_above_hull_meV_per_atom": 9, "magnetic_order": "antiferromagnetic"}, "notes_on_the_results": {"notes": ["By Löwdin's projections, Ge1's p orbital along the axis of Vzz holds 0.89 electrons, and the two across it 1.13 each on average; Ge3's p orbital along the axis of Vzz holds 1.13 electrons, and the two across it 0.88 each on average; Ge4's p orbital along the axis of Vzz holds 1.13 electrons, and the two across it 0.88 each on average. These counts move charge from anions to cations, so they compare only between sites with like neighbours, and to about 0.03 electron. In our tests such counts followed large changes of a gradient, but not always those of about 10%.", "At Zr1, Zr2, Fe1 and Fe2, a coarser mesh of k-points may change the gradient by up to a quarter, or by 0.04 × 10²¹ V/m² where it is small.", "Where the asymmetry is near 1, Vzz's sign and axis say little."]}, "run_times": {"this_property": ["r²SCAN single point with electric field gradients, 2 runs (48 atoms, spin-polarised): 8.9 min (72 k-points) and 17 min (150 k-points) on 16 vCPUs (AMD EPYC).", "r²SCAN single point (48 atoms, 120 k-points, spin-polarised): 13 min on 16 vCPUs (AMD EPYC).", "Together these used 11 vCPU-hours."]}}